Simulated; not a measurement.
{"formula": "ZnS", "space_group": "F-43m", "property": "a dopant's or impurity's charge states, levels and formation energy", "of": {"defect": "interstitial B"}, "series": ["Guests between the atoms in ZnS (F-43m)", "B between the atoms in different crystals"], "results": {"r²SCAN": {"method": {"name": "r²SCAN supercell at one k-point, searched from several starting structures in PBEsol, corrected for its size, and set against HSE06's band edges, with the energies of the states that are stable or nearly so from a larger supercell of 128 atoms", "program": "VASP 6.6.1 for the supercells and the alignment of the band edges, and our DFT code for the host's permittivities, gap in HSE06 and competing phases, with our own scripts for the search, the relaxations and the size correction", "known_error": "As it's run here, against 10 measured levels of interstitials (all in Si or Ge), this method was 0.08 eV off on average, or 7% of the gap (18% at worst), where guessing mid-gap is 27% off. Any that it didn't find in the gap (2) count as at its edge. That passed our mark. The tests of the method as it's run here weren't blind: the calculation, and our rules for which values count, were refined after results on those cases had been seen, though nothing was fitted to them. Formation energies were checked only for 8 interstitial 3d metals in Si, and were 0.43 eV (16%) from measured ones on average, and mostly too low.", "formation_energies": "They are VASP's, all raised by 0.02 eV, which is our DFT code's difference from it on single points at a charge of +1, each with its own elements. That is because VASP's PAW files here are lighter."}, "values": {"host_band_gap_in_HSE06_eV": 3.38, "stable_charges": [3, 1, 0, -1], "further_charges_may_be_stable": true, "transition_levels": [{"charges": "+3/+1", "above_valence_band_eV": 1.28, "below_conduction_band_eV": 2.1}, {"charges": "+1/0", "above_valence_band_eV": 2.13, "below_conduction_band_eV": 1.25}, {"charges": "0/-1", "above_valence_band_eV": 2.84, "below_conduction_band_eV": 0.54}], "formation_energy_with_fermi_level_at_valence_band_top_eV": {"+3": -0.09, "+2": 1.53, "+1": 2.47, "0": 4.59, "-1": 7.43}, "formation_energy_with_fermi_level_in_mid_gap_eV": 4.16, "growth_for_these_energies": {"favours_the_defect": "most", "chemical_potentials_from_elements_at_0_K_eV": {"B": -0.04}, "in_equilibrium_with": ["elemental Zn", "solid B₆S from our own calculations"]}, "unpaired_electrons": {"+3": 0, "+1": 0, "0": 1, "-1": 0}, "capture_of_a_carrier": {"charge_before": 3, "captures": "electron", "zero_phonon_line_eV": 1.75, "relaxation_energy_eV": 0.44, "mean_phonon_energy_meV": 28, "huang_rhys_factor": 15.8, "classical_barrier_to_nonradiative_capture_eV": 0.96, "emission_peak_if_radiative_eV": 1.31, "emission_width_at_300_K_eV": 0.37}}, "bader_charges": {"method": "Bader's partition of r²SCAN's density in our DFT code, on VASP's structures and spins, in units of e. They are usually much smaller than formal charges.", "by_the_cell's_charge": {"+3": {"guest": 1.75, "nearest_neighbours": [{"element": "S", "count": 3, "mean_charge": -1.11}]}, "+1": {"guest": 0.82, "nearest_neighbours": [{"element": "Zn", "count": 1, "mean_charge": 0.85}, {"element": "S", "count": 1, "mean_charge": -1.26}]}, "0": {"guest": 0.43, "nearest_neighbours": [{"element": "Zn", "count": 1, "mean_charge": 0.8}, {"element": "S", "count": 1, "mean_charge": -1.19}]}, "−1": {"guest": 0.26, "nearest_neighbours": [{"element": "Zn", "count": 2, "mean_charge": 0.68}, {"element": "S", "count": 1, "mean_charge": -1.23}]}}}, "second_code": {"method": "Our DFT code repeated the stable states in r²SCAN as single points on VASP's structures and spins, with its own PAW files and its own energies of the elements. It then searched each for a lower electronic state, with the spin free and the atoms held. The structures, the band edges, any change in a larger supercell and any hydrogen-like estimate are taken from the first calculation, so those aren't checked.", "levels_above_valence_band": {"(+3/+1)": {"VASP_eV": 1.28, "dft_eV": 1.29, "difference_as_percent_of_the_gap": 0.4}, "(+1/0)": {"VASP_eV": 2.13, "dft_eV": 2.13, "difference_as_percent_of_the_gap": 0.0}, "(0/−1)": {"VASP_eV": 2.84, "dft_eV": 2.82, "difference_as_percent_of_the_gap": -0.7}}, "formation_energy_from_the_elements_in_mid_gap": {"VASP_eV": 4.1, "dft_eV": 4.12, "difference_as_percent": 0.5}, "search_by_charge": {"+3": "It found no state more than 0.05 eV lower.", "+1": "It found no state more than 0.05 eV lower.", "0": "It found no state more than 0.05 eV lower.", "−1": "It found no state more than 0.05 eV lower."}}, "g0w0": {"method": "Our DFT code ran G₀W₀ from r²SCAN, without spin–orbit coupling, on the host's own cell, with a k-mesh of 4×4×4, and on the defect's closed shells, with the supercell's 54 sites and one k-point. A closed shell's quasiparticle gives the level with the atoms held, and our own code corrects that for the cell's size, taking its charge as a point. VASP's energy of the relaxation that follows is added where an electron leaves, and subtracted where one arrives. A level that takes several electrons at once is the mean of its steps. These levels weren't converged in the cell's size or checked against measurements, and a d or f level can depend strongly on the functional from which G₀W₀ starts.", "host's_gap_eV": 3.76, "levels": {"(+1/0)": {"r²SCAN's_level_as_percent_of_HSE06's_gap": 63, "G₀W₀'s_level_above_its_valence_band_eV": 2.46, "as_percent_of_its_gap": 65, "steps": [{"from_charge": 1, "to_charge": 0, "G₀W₀'s_level_with_the_atoms_held_eV": 3.59, "r²SCAN's_relaxation_energy_eV": 1.07, "change_in_a_larger_supercell_eV": -0.05}]}, "(0/−1)": {"r²SCAN's_level_as_percent_of_HSE06's_gap": 84, "G₀W₀'s_level_above_its_valence_band_eV": 3.16, "as_percent_of_its_gap": 84, "steps": [{"from_charge": -1, "to_charge": 0, "G₀W₀'s_level_with_the_atoms_held_eV": 2.61, "r²SCAN's_relaxation_energy_eV": 0.57, "change_in_a_larger_supercell_eV": -0.02}]}}}}, "HSE06": {"method": {"name": "HSE06 supercell at one k-point, with the atoms relaxed from where r²SCAN left them after a search in PBEsol, and corrected for its size, with r²SCAN's changes of energy in a larger supercell of 128 atoms", "program": "Our DFT code, after the semilocal runs in VASP 6.6.1, with our own scripts for the search, the relaxations and the size correction", "known_error": "As it's run here, against 9 measured levels of interstitials (all in Si or Ge), this method was 0.13 eV off on average, or 12% of the gap (28% at worst), where guessing mid-gap is 26% off. Any that it didn't find in the gap (2) count as at its edge. That missed our pass mark, since it lacked over a fifth of the levels. It gave no value for 1 more. The tests of the method as it's run here weren't blind: the calculation, and our rules for which values count, were refined after results on those cases had been seen, though nothing was fitted to them."}, "values": {"host_band_gap_eV": 3.38, "stable_charges": [3, 1, 0, -1], "further_charges_may_be_stable": true, "transition_levels": [{"charges": "+3/+1", "above_valence_band_eV": 1.39, "below_conduction_band_eV": 1.98}, {"charges": "+1/0", "above_valence_band_eV": 2.22, "below_conduction_band_eV": 1.16}, {"charges": "0/-1", "above_valence_band_eV": 2.84, "below_conduction_band_eV": 0.54}]}}, "DD-RSH-CAM": {"method": {"name": "DD-RSH-CAM supercell at one k-point, with the atoms relaxed from where r²SCAN left them after a search in PBEsol, and corrected for its size, with r²SCAN's changes of energy in a larger supercell of 128 atoms", "program": "Our DFT code, after the semilocal runs in VASP 6.6.1, with our own scripts for the search, the relaxations and the size correction", "known_error": "As it's run here, against 9 measured levels of interstitials (all in Si or Ge), this method was 0.23 eV off on average, or 20% of the gap (54% at worst), and mostly too high, where guessing mid-gap is 26% off. Any that it didn't find in the gap (2) count as at its edge. That missed our pass mark, since it lacked over a fifth of the levels. It gave no value for 1 more. The tests of the method as it's run here weren't blind: the calculation, and our rules for which values count, were refined after results on those cases had been seen, though nothing was fitted to them."}, "values": {"host_band_gap_eV": 4.09, "stable_charges": [3, 1, 0, -1], "further_charges_may_be_stable": true, "transition_levels": [{"charges": "+3/+1", "above_valence_band_eV": 1.85, "below_conduction_band_eV": 2.24}, {"charges": "+1/0", "above_valence_band_eV": 2.72, "below_conduction_band_eV": 1.38}, {"charges": "0/-1", "above_valence_band_eV": 3.37, "below_conduction_band_eV": 0.73}]}}}, "formation_energy_from_the_elements_in_mid_gap": {"about": "The guest comes from its element at 0 K, and any atom that it replaces returns to its own, so no compound limits their chemical potentials. The Fermi level is in the middle of HSE06's gap, and each method has its own lowest charge there. The elements have r²SCAN's structures and magnetic orders in each method, but for weak moments and moves worth under 0.05 eV, and any change that r²SCAN found in a larger supercell is added in each. Unless it's noted otherwise, the r²SCAN and rev-vdW-DF2 values are VASP's, shifted by our DFT code's difference from it on single points in r²SCAN. The HSE06 value comes from the same code and supercells as its levels, with no dispersion forces. The rev-vdW-DF2 value comes from single points in VASP on r²SCAN's structures and spins, at each charge within 0.5 eV of the lowest in r²SCAN. HSE06's and rev-vdW-DF2's formation energies haven't been checked against measurements.", "r²SCAN": {"program": "VASP, shifted towards our DFT code", "charge": 1, "energy_eV": 4.12}, "HSE06": {"program": "our DFT code", "charge": 1, "energy_eV": 4.31, "by_charge_with_fermi_level_at_valence_band_top_eV": {"+3": -0.17, "+1": 2.62, "0": 4.84, "−1": 7.68}}, "rev-vdW-DF2": {"program": "VASP, shifted towards our DFT code", "charge": 1, "energy_eV": 4.04}, "agreement": {"on_the_sign": "they agree", "spread_eV": 0.27, "spread_as_percent_of_the_mean_size": 6}}, "explaining_quantities": {"about": "These are for the first supercell, and the charges that came out stable, except those whose energy is only an estimate. Each functional relaxes from the last one's structure, and stops once it's predicted to gain under 8 meV more (16 in r²SCAN, after its first step), so distances may be a few hundredths of an Å off its own minimum, or still the last one's. One k-point can split bonds that should be equal, by as much as 6% for a soft centre in a narrow gap, and so a splitting of that size doesn't show a real distortion. A guest's move off its site may be false too. Orbitals are Kohn–Sham ones at the supercell's one k-point, which misses the band edges, and count from that functional's own valence-band top with no correction for the cell's charge, so they aren't transition levels. The nearest atoms needn't all be bonded.", "host_band_edges_on_r²SCAN's_structure_with_the_mean_potentials_aligned": {"r²SCAN": {"valence_band_top_eV": 0.0, "conduction_band_bottom_eV": 2.71}, "HSE06": {"valence_band_top_eV": -0.45, "conduction_band_bottom_eV": 2.92}}, "host_static_permittivity_in_r²SCAN_principal_values": [8.5, 8.5, 8.5], "r²SCAN": {"moments_and_shares": "within VASP's atomic spheres", "by_charge": {"+3": {"nearest_atoms_Å": {"S": [1.83, 1.84, 1.84], "Zn": [2.71]}, "largest_move_of_a_host_atom_Å": 0.38, "the_cell's_moment_μB": 0, "highest_filled_orbital": {"eV": -0.19, "percent_on_the_guest": 0}, "lowest_empty_orbital": {"eV": 2.36, "percent_on_the_guest": 46}}, "+1": {"nearest_atoms_Å": {"S": [1.65], "Zn": [1.97, 2.89, 2.94]}, "largest_move_of_a_host_atom_Å": 1.02, "the_cell's_moment_μB": 0, "highest_filled_orbital": {"eV": -0.09, "percent_on_the_guest": 4}, "lowest_empty_orbital": {"eV": 2.66, "percent_on_the_guest": 50}}, "0": {"nearest_atoms_Å": {"S": [1.72], "Zn": [2.01, 2.1, 3.12]}, "largest_move_of_a_host_atom_Å": 1.17, "the_cell's_moment_μB": 1, "moment_on_the_guest_μB": 0.19, "highest_filled_orbital": {"eV": 1.44, "percent_on_the_guest": 24}, "lowest_empty_orbital": {"eV": 2.38, "percent_on_the_guest": 22}}, "-1": {"nearest_atoms_Å": {"S": [1.78], "Zn": [1.99, 2.0, 2.89]}, "largest_move_of_a_host_atom_Å": 1.47, "the_cell's_moment_μB": 0, "highest_filled_orbital": {"eV": 2.01}, "lowest_empty_orbital": {"eV": 3.62, "percent_on_the_guest": 41}}}}, "HSE06": {"moments_and_shares": "Hirshfeld's and Voronoi's, in our DFT code", "by_charge": {"+3": {"nearest_atoms_Å": {"S": [1.83, 1.83, 1.83], "Zn": [2.71]}, "largest_move_of_a_host_atom_Å": 0.39, "the_cell's_moment_μB": 0, "highest_filled_orbital": {"eV": -0.23, "percent_on_the_guest": 0}, "lowest_empty_orbital": {"eV": 3.03, "percent_on_the_guest": 36}}, "+1": {"nearest_atoms_Å": {"S": [1.65], "Zn": [1.98, 2.9, 2.94]}, "largest_move_of_a_host_atom_Å": 1.03, "the_cell's_moment_μB": 0, "highest_filled_orbital": {"percent_on_the_guest": 4}, "lowest_empty_orbital": {"eV": 3.43, "percent_on_the_guest": 46}}, "0": {"nearest_atoms_Å": {"S": [1.71], "Zn": [2.02, 2.12, 3.12]}, "largest_move_of_a_host_atom_Å": 1.17, "the_cell's_moment_μB": 1, "moment_on_the_guest_μB": 0.25, "highest_filled_orbital": {"eV": 1.58, "percent_on_the_guest": 28}, "lowest_empty_orbital": {"eV": 3.13, "percent_on_the_guest": 25}}, "-1": {"nearest_atoms_Å": {"S": [1.78], "Zn": [2.0, 2.01, 2.91]}, "largest_move_of_a_host_atom_Å": 1.48, "the_cell's_moment_μB": 0, "highest_filled_orbital": {"eV": 2.17, "percent_on_the_guest": 25}, "lowest_empty_orbital": {"eV": 4.42, "percent_on_the_guest": 36}}}}, "DD-RSH-CAM": {"moments_and_shares": "Hirshfeld's and Voronoi's, in our DFT code", "by_charge": {"+3": {"nearest_atoms_Å": {"S": [1.82, 1.83, 1.83], "Zn": [2.72]}, "largest_move_of_a_host_atom_Å": 0.39, "the_cell's_moment_μB": 0, "highest_filled_orbital": {"eV": -0.25, "percent_on_the_guest": 0}, "lowest_empty_orbital": {"eV": 3.66, "percent_on_the_guest": 36}}, "+1": {"nearest_atoms_Å": {"S": [1.65], "Zn": [2.02, 2.9, 2.93]}, "largest_move_of_a_host_atom_Å": 1.05, "the_cell's_moment_μB": 0, "highest_filled_orbital": {"eV": -0.14, "percent_on_the_guest": 5}, "lowest_empty_orbital": {"eV": 4.1, "percent_on_the_guest": 46}}, "0": {"nearest_atoms_Å": {"S": [1.71], "Zn": [2.04, 2.14, 3.11]}, "largest_move_of_a_host_atom_Å": 1.18, "the_cell's_moment_μB": 1, "moment_on_the_guest_μB": 0.27, "highest_filled_orbital": {"eV": 1.8, "percent_on_the_guest": 30}, "lowest_empty_orbital": {"eV": 3.95, "percent_on_the_guest": 26}}, "-1": {"nearest_atoms_Å": {"S": [1.78], "Zn": [2.02, 2.04, 2.9]}, "largest_move_of_a_host_atom_Å": 1.49, "the_cell's_moment_μB": 0, "highest_filled_orbital": {"eV": 2.46, "percent_on_the_guest": 27}, "lowest_empty_orbital": {"eV": 5.13, "percent_on_the_guest": 41}}}}}, "structure": {"host": {"relaxed_in": "r²SCAN", "relaxed_by": "our DFT code", "cell": {"a": 5.39}, "sites": [["Zn", "4a", 0, 0, 0], ["S", "4c", 0.25, 0.25, 0.25]], "starting_structure": "a measured one from the Crystallography Open Database"}, "defect_in_r²SCAN": {"supercell_vectors_Å": [[-8.085, 0.0, 8.085], [0.0, 8.085, 8.085], [-8.085, 8.085, 0.0]], "the_16_nearest_atoms_from_the_guest_by_charge_Å": {"+3": [["S", -0.8, 1.44, 0.8], ["S", 1.46, -0.79, 0.78], ["S", -0.79, -0.8, -1.46], ["Zn", 0.37, 0.37, 2.65], ["Zn", 0.37, -2.66, -0.38], ["Zn", -2.67, 0.37, -0.37], ["S", 1.8, 1.79, -1.8], ["Zn", 0.49, 3.16, -0.49], ["Zn", 0.49, 0.48, -3.17], ["Zn", 3.17, 0.49, -0.5], ["S", -1.02, -1.03, 3.72], ["S", -1.01, -3.73, 1.01], ["S", -3.73, -1.04, 1.02], ["Zn", -2.34, -2.34, 2.33], ["S", 1.76, 1.75, 3.71], ["S", -3.72, 1.75, -1.77]], "+1": [["S", 1.01, -0.81, -1.03], ["Zn", -1.12, 1.18, 1.1], ["Zn", 1.98, -1.82, 1.07], ["Zn", -1.11, -1.83, -2.02], ["Zn", 2.0, 1.31, -2.04], ["S", -2.37, -0.26, 2.36], ["S", 0.38, 2.47, 2.3], ["S", -2.31, 2.46, -0.41], ["S", 0.38, -2.93, 2.26], ["S", -2.28, -2.92, -0.4], ["S", 3.1, -0.24, 2.26], ["S", -2.29, -0.23, -3.13], ["S", 3.11, 2.45, -0.41], ["S", 0.38, 2.45, -3.13], ["Zn", -0.96, -1.57, 3.65], ["Zn", -3.67, -1.57, 0.94]], "0": [["S", 0.39, 1.63, 0.38], ["Zn", -1.29, -0.84, -1.29], ["Zn", 1.33, -0.95, 1.33], ["Zn", -1.53, 2.21, 1.58], ["Zn", 1.6, 2.21, -1.54], ["S", -2.68, -2.14, 0.05], ["S", 0.05, -2.13, -2.69], ["S", -0.02, -2.17, 2.75], ["S", 2.76, -2.17, -0.02], ["S", -2.65, 0.54, -2.66], ["S", 2.68, 0.52, 2.67], ["S", -2.67, 0.57, 2.71], ["S", 2.72, 0.57, -2.68], ["Zn", -1.36, -3.49, 1.38], ["Zn", 1.38, -3.49, -1.37], ["S", -2.73, 3.31, -0.01]], "-1": [["S", 0.41, 1.69, 0.37], ["Zn", -1.31, -0.73, -1.31], ["Zn", 1.18, -1.11, 1.18], ["Zn", -1.57, 1.95, 1.44], ["Zn", 1.49, 1.99, -1.61], ["S", -2.68, -2.25, -0.06], ["S", -0.04, -2.24, -2.7], ["S", 2.69, -2.4, -0.08], ["S", -0.06, -2.41, 2.69], ["S", 2.59, 0.32, 2.57], ["S", -2.72, 0.36, 2.64], ["S", 2.67, 0.37, -2.75], ["S", -2.78, 0.37, -2.8], ["Zn", -1.42, -3.66, 1.28], ["Zn", 1.29, -3.65, -1.44], ["S", -2.84, 3.08, -0.1]]}}}, "notes": {"on all the methods": ["Charges from +3 to −1 were calculated, in a supercell of 54 atoms whose images lie 11.4 Å apart. There, at one mean-value k-point, away from Γ, VASP relaxed 189 defect structures with PBEsol, and then, with r²SCAN, the best at each charge that the defect held. A relaxation stops, often at its first step in the second functional, once it is predicted to gain under 4 meV more in the first or 8 meV in the second (16 after its first step), and that gain is counted. One that runs out of steps may have up to 50 meV left. The size correction (after Kumagai and Oba) uses a static permittivity of 8.5. Of the structures in PBEsol, 120 began from random places, at charges of +3, +2, +1, 0 and −1, and seven of these came to no usable end. An earlier best structure at each such charge was also relaxed further in PBEsol, towards a tolerance of 0.2 meV. Where PBEsol left other forms near the best there, the lowest few were relaxed in r²SCAN too. Last, eight in PBEsol began from the best structure of a nearby charge. That stage, with its finds carried to nearby charges, lowered the first supercell's own state by 0.18 eV at +1.", "Only its likeliest places and some random ones were calculated, so a lower one may have been missed.", "A guest that takes a host atom's site, and leaves that atom between the others, can count as this defect too, but the search often misses such forms. The values aren't compared with those of the two as separate defects, which may cost less.", "Only the nearest neighbours are listed, so longer bonds may be left out.", "Every value leaves out spin–orbit coupling, which in r²SCAN narrows the host's gap by 0.02 eV (1%).", "The host was relaxed with its symmetry kept. On a coarser k-mesh that both codes took, VASP's gap with the supercell's PAW files differs from our DFT code's in HSE06 by −0.023 eV (−0.7%), and in DD-RSH-CAM by −0.018 eV (−0.4%).", "DD-RSH-CAM's share of exact exchange comes from the electronic permittivity in r²SCAN, and wasn't made self-consistent. Fitted to the screening in the random-phase approximation on r²SCAN's bands, its inverse range is 1.30 Å⁻¹.", "The search can still miss a lower structure. In 91 settled defects of a random sample, twelve further random starting structures at each charge that they held lowered the least energy at some Fermi level by over 0.1 eV in 11, in r²SCAN's first supercell. The median of those falls was 0.4 eV (17% of the gap), and the largest 1.9 eV. Counting unstable charges too, 27 of 424 states fell by over 0.1 eV. This record's search had one more round than was tested there, and how often that still misses a structure wasn't measured.", "At a charge of +1, the search's last stage replaced its earlier state, for a gain of under 0.5 eV. That earlier state could still be the lower in a larger supercell or a hybrid.", "To scale any error here, 0.1 eV is 3% of this crystal's gap in HSE06. The tests and other runs of ours that the methods' notes cite mostly used earlier builds of the programs."], "on r²SCAN": ["Aligned by the mean electrostatic potential, HSE06's valence-band top lies 0.45 eV below r²SCAN's, and its conduction-band bottom 0.21 eV above r²SCAN's, whose gap is 2.71 eV with the supercell's settings. Unless it is said below, a deep level stays put while those edges move, so its depth changes by that edge's shift.", "With r²SCAN, VASP also relaxed the states that are stable or nearly so in a larger supercell, of 128 atoms whose images lie 15.2 Å apart, and corrected them likewise. That changed their energies by −0.15 eV at +3, −0.04 eV at +2, −0.06 eV at +1, −0.11 eV at 0 and −0.12 eV at −1. The results include those changes, while the structures and the relaxation that follows a capture are the first cell's. Any other charge takes the change of the nearest one that was repeated. Counting from the valence-band top, the first cell alone gave (+3/+1) at 1.23 eV; (+1/0) at 2.17 eV; (0/−1) at 2.86 eV.", "The level (+3/+1) takes more than one electron at once (negative U), and there the charge +2 lies 0.34 eV higher.", "At a charge of +3, it has 3 S at 1.83 Å. At a charge of +1, it has 1 S at 1.65 Å and 1 Zn at 1.97 Å, and one S atom has moved 1.0 Å away from it. At a charge of 0, with one unpaired electron and 71% of the atoms' spin on one B, one S and one Zn, it has 1 S at 1.72 Å and 1 Zn at 2.01 Å, and one S atom has moved 1.2 Å away from it. At a charge of −1, it has 1 S at 1.78 Å and 2 Zn at 2.00 Å, and one S atom has moved 1.5 Å away from it.", "From its element at 0 K, whatever else that would form, it costs 0.04 eV less.", "At a charge of +3 the defect can capture an electron from the conduction-band bottom, which frees 1.75 eV. The atoms then move, by 2.7 amu^½ Å in mass-weighted distance, and give 0.44 eV to phonons, so the emission peaks at 1.31 eV. Of that relaxation, 0.06 eV is the correction for the cell's size, mostly for the ions' polarisation beyond it. The motion and its forces are only those within the cell. By the forces that set off that motion, the phonons' mean energy is 28 meV, and so the Huang–Rhys factor is 16. That makes the band 0.26 eV wide at half its height in the cold, and 0.37 eV at 300 K. The two states' parabolas cross 0.96 eV up, which is the classical barrier to capture without light. Any error in HSE06's gap passes into these energies. This capture is at the level (+3/+2), 1.63 eV above the valence-band top and 1.75 eV below the conduction-band bottom. That isn't among the levels above, since the state at a charge of +2 misses being stable by 0.34 eV where it comes nearest. In that state, with one unpaired electron and 70% of the atoms' spin on one B, it has 3 S at 1.91 Å. Stiff modes rule the phonons' mean energy, so the Huang–Rhys factor is a lower bound. In our tests of an earlier version of this method in GaN, emission peaks were 0.15 to 0.9 eV too low, or 4 to 26% of its gap.", "The search stops at a charge of −1, though the defect may have room for more electrons. So a level may be missing, and the formation energy too high where the Fermi level is high. Runs beyond it were made, but some didn't settle or moved atoms too far out for this cell.", "With the Fermi level less than 0.03 eV above the valence-band top its energy is below zero, so it would form until it had pushed the Fermi level back.", "The size correction reaches 1.8 eV in the first supercell, so the energy at a charge of +3 is less sure. HSE06 often makes so wide a gap too narrow, by a few tenths of an eV or, in the widest, by over 2 eV, so levels may lie further from one edge or both than is given, and one just inside the true gap may be missed. The edges' error also passes into the formation energies of charged states, and of those with a shallow or localised carrier.", "The chemical potentials rest on energies at 0 K in r²SCAN, by our DFT code, of the elements, the host and any competing phases, each relaxed within its symmetry and searched for lower magnetic states in small cells. Those phases were picked from lists of known and predicted crystals by earlier calculations and learned potentials' estimates, so one may have been missed. Unmeasured cells that seem to be only the host with a little of the guest weren't counted.", "The potentials depend on a compound of which our lists have no measured structure. If it isn't really so stable, the defect would usually cost less."], "on HSE06": ["Our DFT code then relaxed the perfect cell and five of the defect's structures in HSE06, on the same lattice. The perfect cell's atoms hardly moved. The valence-band top is the perfect cell's highest level, moved by HSE06's step from its k-point to the true top, and the gap of 3.4 eV is HSE06's by our DFT code.", "At each structure's end our DFT code searched for a lower electronic state, with the net spin free. The atoms were held in that search, so it can miss a state that is lower only once they have moved. For the states that count it found none more than 0.03 eV lower.", "With r²SCAN, VASP also relaxed the states that are stable or nearly so in a larger supercell, of 128 atoms whose images lie 15.2 Å apart, and corrected them likewise. That changed their energies by −0.15 eV at +3, −0.04 eV at +2, −0.06 eV at +1, −0.11 eV at 0 and −0.12 eV at −1. HSE06 wasn't run in that cell, and its energies at those charges are given the same changes. Any other charge takes the change of the nearest one that was repeated.", "As the Fermi level rises through the gap, the defect's charge goes from +3 to +1, then 0, then −1. (+3/+1) lies 1.39 eV above the valence-band top and 1.98 eV below the conduction-band bottom. It takes more than one electron at once (negative U), and there the charge +2 lies 0.30 eV higher. (+1/0) lies 2.22 eV above the valence-band top and 1.16 eV below the conduction-band bottom. (0/−1) lies 2.84 eV above the valence-band top and 0.54 eV below the conduction-band bottom.", "Counting from the valence-band top, the study from r²SCAN's energies, in the same gap, has (+3/+1) at 1.28 eV; (+1/0) at 2.13 eV; (0/−1) at 2.84 eV.", "At a charge of +3, it has 3 S at 1.83 Å. At a charge of +1, it has 1 S at 1.65 Å and 1 Zn at 1.98 Å, and one S atom has moved 1.0 Å away from it. At a charge of 0, with one unpaired electron and 67% of the atoms' spin on one S, one B and one Zn, it has 1 S at 1.71 Å and 1 Zn at 2.02 Å, and one S atom has moved 1.2 Å away from it. At a charge of −1, it has 1 S at 1.78 Å and 2 Zn at 2.01 Å, and one S atom has moved 1.5 Å away from it.", "The defect's own relaxation in HSE06 gained 0.01 eV at +3, 0.01 eV at +2, 0.01 eV at +1, 0.01 eV at 0 and 0.01 eV at −1.", "The following capture's numbers are only for information, and aren't settled, since one of its two states isn't counted as stable. At a charge of +2 the defect can capture a hole from the valence-band top, which frees 1.69 eV. The atoms then move, by 2.7 amu^½ Å in mass-weighted distance, and give 0.97 eV to phonons, so the emission peaks at 0.72 eV. Of that relaxation, 0.27 eV is the correction for the cell's size, mostly for the ions' polarisation beyond it. The motion and its forces are only those within the cell. By the forces that set off that motion, the phonons' mean energy is 46 meV, and so the Huang–Rhys factor is 21. That makes the band 0.50 eV wide at half its height in the cold, and 0.59 eV at 300 K. The two states' parabolas cross 0.13 eV up, which is the classical barrier to capture without light. Any error in HSE06's gap passes into these energies. This capture is at the level (+3/+2), 1.69 eV above the valence-band top and 1.69 eV below the conduction-band bottom. That isn't among the levels above, since the state at a charge of +2 misses being stable by 0.30 eV where it comes nearest. In that state, with one unpaired electron and 43% of the atoms' spin on one B, it has 3 S at 1.90 Å.", "The search stops at a charge of −1, though the defect may have room for more electrons. So a level may be missing where the Fermi level is high. Runs beyond it were made, but some didn't settle or moved atoms too far out for this cell.", "HSE06 often makes so wide a gap too narrow, by a few tenths of an eV or, in the widest, by over 2 eV, so levels may lie further from one edge or both than is given, and one just inside the true gap may be missed."], "on DD-RSH-CAM": ["Our DFT code then relaxed the perfect cell and five of the defect's structures in DD-RSH-CAM, on the same lattice. The perfect cell's atoms hardly moved. The valence-band top is the perfect cell's highest level, moved by DD-RSH-CAM's step from its k-point to the true top, and the gap of 4.1 eV is DD-RSH-CAM's by our DFT code. DD-RSH-CAM's share of exact exchange falls from 100% at short range to 18% at long range, which is the inverse of the crystal's electronic permittivity, and is half way between at 0.4 Å.", "At each structure's end our DFT code searched for a lower electronic state, with the net spin free. The atoms were held in that search, so it can miss a state that is lower only once they have moved. For the states that count it found none more than 0.03 eV lower.", "With r²SCAN, VASP also relaxed the states that are stable or nearly so in a larger supercell, of 128 atoms whose images lie 15.2 Å apart, and corrected them likewise. That changed their energies by −0.15 eV at +3, −0.04 eV at +2, −0.06 eV at +1, −0.11 eV at 0 and −0.12 eV at −1. DD-RSH-CAM wasn't run in that cell, and its energies at those charges are given the same changes. Any other charge takes the change of the nearest one that was repeated.", "As the Fermi level rises through the gap, the defect's charge goes from +3 to +1, then 0, then −1. (+3/+1) lies 1.85 eV above the valence-band top and 2.24 eV below the conduction-band bottom. It takes more than one electron at once (negative U), and there the charge +2 lies 0.22 eV higher. (+1/0) lies 2.72 eV above the valence-band top and 1.38 eV below the conduction-band bottom. (0/−1) lies 3.37 eV above the valence-band top and 0.73 eV below the conduction-band bottom.", "Counting from the valence-band top, the study from r²SCAN's energies, in HSE06's gap of 3.4 eV, has (+3/+1) at 1.28 eV; (+1/0) at 2.13 eV; (0/−1) at 2.84 eV. That puts (+3/+1) 2.10 eV, (+1/0) 1.25 eV and (0/−1) 0.54 eV below HSE06's conduction-band bottom.", "At a charge of +3, it has 3 S at 1.83 Å. At a charge of +1, it has 1 S at 1.65 Å, and one S atom has moved 1.1 Å away from it. At a charge of 0, with one unpaired electron and 69% of the atoms' spin on one B, one S and one Zn, it has 1 S at 1.71 Å and 1 Zn at 2.04 Å, and one S atom has moved 1.2 Å away from it. At a charge of −1, it has 1 S at 1.78 Å and 2 Zn at 2.03 Å, and one S atom has moved 1.5 Å away from it.", "The defect's own relaxation in DD-RSH-CAM gained 0.03 eV at +3, 0.02 eV at +2, 0.03 eV at +1, 0.03 eV at 0 and 0.03 eV at −1.", "The following capture's numbers are only for information, and aren't settled, since one of its two states isn't counted as stable. At a charge of +2 the defect can capture a hole from the valence-band top, which frees 2.07 eV. Of that relaxation, 0.26 eV is the correction for the cell's size, mostly for the ions' polarisation beyond it. The motion and its forces are only those within the cell. By the forces that set off that motion, the phonons' mean energy is 48 meV, and so the Huang–Rhys factor is 21. That makes the band 0.52 eV wide at half its height in the cold, and 0.61 eV at 300 K. The two states' parabolas cross 0.28 eV up, which is the classical barrier to capture without light. Any error in DD-RSH-CAM's gap passes into these energies. This capture is at the level (+3/+2), 2.07 eV above the valence-band top and 2.02 eV below the conduction-band bottom. That isn't among the levels above, since the state at a charge of +2 misses being stable by 0.22 eV where it comes nearest. In that state, with one unpaired electron and 43% of the atoms' spin on one B, it has 3 S at 1.90 Å.", "The search stops at a charge of −1, though the defect may have room for more electrons. So a level may be missing where the Fermi level is high. Runs beyond it were made, but some didn't settle or moved atoms too far out for this cell."]}, "run_times": ["HSE06 single point, with a search for lower states, in our DFT code, 2 runs (54 to 55 atoms): 98 to 136 s each on 8 vCPUs (Intel Xeon).", "HSE06 relaxation, with a search for lower states, in our DFT code, 7 runs (54 to 55 atoms): 51 to 1,124 s each on 8 vCPUs (AMD EPYC, Intel Xeon).", "HSE06 band edges of the host in our DFT code (2 atoms): 4 s on 16 vCPUs (AMD EPYC).", "DD-RSH-CAM single point, with a search for lower states, in our DFT code, 2 runs (54 to 55 atoms): 60 to 196 s each on 8 vCPUs (AMD EPYC, Intel Xeon).", "DD-RSH-CAM relaxation, with a search for lower states, in our DFT code, 7 runs (54 to 55 atoms): 141 to 637 s each on 8 vCPUs (AMD EPYC, Intel Xeon).", "DD-RSH-CAM band edges of the host in our DFT code (2 atoms): 7 s on 16 vCPUs (AMD EPYC).", "HSE06 single point of a reference in our DFT code (12 atoms): 18 s on 8 vCPUs (AMD EPYC).", "r²SCAN single point, with a search for lower states, in our DFT code, 5 runs (54 to 55 atoms): 24 to 45 s each on 8 vCPUs (AMD EPYC).", "r²SCAN single point of a reference in our DFT code (12 atoms): 5 s on 8 vCPUs (AMD EPYC).", "G₀W₀ of the host in our DFT code (2 atoms): 7 s on 16 vCPUs (AMD EPYC).", "G₀W₀ of a doped supercell in our DFT code, 2 runs (55 atoms): 174 to 307 s each on 16 vCPUs (AMD EPYC, Intel Xeon)."]}